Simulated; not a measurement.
{"formula": "LiAlSi2O6", "space_group": "C2/c", "property": "point defect", "of": {"defect": "Li vacancy"}, "method": {"name": "r²SCAN supercell at one k-point, searched from several starting structures in PBEsol, corrected for its size, and set against HSE06's band edges", "program": "VASP 6.6.1, with our DFT code for the band edges and the permittivity, and pydefect 0.10.1 for the correction", "known_error": "This sort of defect wasn't checked systematically, but donors' levels deeper than 0.1 eV were 0.4 eV from measured ones on average, and anion vacancies' 0.6 eV, and localised holes were up to 0.8 eV too deep; formation energies were 0.5 eV off for Schottky and Frenkel pairs, nearly all in halides, and a like calculation of neutral oxygen vacancies was 0.8 eV off."}, "notes": ["Charges from +1 to −1 were calculated, in a supercell of 80 atoms whose images lie 9.5 Å apart. There, at one mean-value k-point, away from Γ, VASP relaxed eight defect structures with PBEsol, and then, with r²SCAN, the best at each charge that the defect held. A relaxation stops, often at its first step in the second functional, once it is predicted to gain under 4 meV more in the first or 8 meV in the second, and that gain is counted. One that runs out of steps may have up to 50 meV left. The size correction (after Kumagai and Oba) uses a static permittivity of 7.0 to 13.4 by axis.", "The remaining notes are on the crystal's structure and ground state.", "The gap in r²SCAN is typically 20 to 30% too narrow, by our tests."], "caution": "Some of these results are doubtful; see the notes after them.", "structure": {"cell": {"a": 9.495, "b": 8.388, "c": 5.221, "beta": 110.42}, "sites": [["Li", "4e", 0, 0.2284, 0.25], ["Al", "4e", 0, 0.5929, 0.25], ["Si", "8f", 0.2061, 0.0937, 0.7416], ["O", "8f", 0.1095, 0.4171, 0.1416], ["O", "8f", 0.1348, 0.2673, 0.6997], ["O", "8f", 0.1441, 0.0158, 0.4367]], "relaxed_in": "r²SCAN", "starting_structure": "a measured one from the Crystallography Open Database"}, "values": {"host_band_gap_eV": 7.54, "stable_charges": [0, -1], "further_charges_may_be_stable": true, "transition_levels": [{"charges": "0/-1", "above_valence_band_eV": 1.74, "below_conduction_band_eV": 5.81, "kind": "hole localised at the defect"}], "formation_energy_with_fermi_level_at_valence_band_top_eV": {"0": 1.61, "-1": 3.35}, "formation_energy_with_fermi_level_in_mid_gap_eV": -0.42, "growth_for_these_energies": {"favours_the_defect": "most", "chemical_potentials_from_elements_at_0_K_eV": {"Li": -3.39}, "in_equilibrium_with": ["the phases into which the crystal would decompose, in its place", "O₂ gas at 1000 K and 1 bar", "solid SiO₂ from the Materials Project", "solid LiAlSiO₄ from the Materials Project", "solid Al₂SiO₅ from the Materials Project"]}, "opposite_growth": {"chemical_potentials_from_elements_at_0_K_eV": {"Li": -1.42}, "in_equilibrium_with": ["the phases into which the crystal would decompose, in its place", "elemental Si", "solid SiO₂ from the Materials Project", "solid Li₂Si₂O₅ from the Materials Project"], "adds_to_formation_energy_eV": 1.97}, "unpaired_electrons": {"0": 1, "-1": 0}, "capture_of_a_carrier": {"charge_before": 0, "captures": "electron", "zero_phonon_line_eV": 5.81, "relaxation_energy_eV": 1.54, "mean_phonon_energy_meV": 85, "huang_rhys_factor": 18.0, "classical_barrier_to_nonradiative_capture_eV": 2.97, "emission_peak_if_radiative_eV": 4.27, "emission_width_at_300_K_eV": 0.88}}, "ground_state": {"method": "r²SCAN", "program": "our DFT code", "energy_above_hull_meV_per_atom": 7, "magnetic_order": "none"}, "notes_on_the_results": {"notes": ["Aligned by the mean electrostatic potential, HSE06's valence-band top lies 0.88 eV below r²SCAN's, and its conduction-band bottom 0.20 eV above r²SCAN's, whose gap is 6.46 eV with the supercell's settings. Unless it is said below, a deep level stays put while those edges move, so its depth changes by that edge's shift.", "At the level (0/−1) the hole is localised on a single O (one with 1 Al and 1 Si neighbours). Its energy is taken from the orbital that it empties, in the distorted cell with that orbital filled, since r²SCAN would spread it out, and moves with the valence-band top from r²SCAN to HSE06. It isn't known whether the defect can turn positive, since no starting structure put a second hole into the first one's distortion.", "At a charge of −1, its 6 nearest O (at first 2.08 to 2.27 Å away) move about 0.1 Å outwards. At a charge of 0 the defect has the localised hole. 82% of its orbital is on one O. The O's bond to Si, of 1.58 Å, lengthens by 0.10 Å, and its bond to Al, of 1.80 Å, lengthens by 0.16 Å.", "These energies put the crystal 7 meV per atom above its competing phases of other formulas, which is within the functional's error, so it is taken as level with them, which narrows the chemical potentials' range or fixes them.", "At a charge of 0 the defect can capture an electron from the conduction-band bottom, which frees 5.81 eV. The atoms then move, by 1.7 amu^½ Å in mass-weighted distance, and give 1.54 eV to phonons, so the emission peaks at 4.27 eV. Of that relaxation, 0.50 eV is the correction for the cell's size, mostly for the ions' polarisation beyond it. The motion and its forces are only those within the cell. By the forces that set off that motion, the phonons' mean energy is 85 meV, and so the Huang–Rhys factor is 18. That makes the band 0.85 eV wide at half its height in the cold, and 0.88 eV at 300 K. The two states' parabolas cross 3.0 eV up, which is the classical barrier to capture without light. Any error in HSE06's gap passes into these energies. Stiff modes rule the phonons' mean energy, so the Huang–Rhys factor is a lower bound. In our tests in GaN, this method's emission peaks were 0.15 to 0.9 eV too low.", "By this method a hole also traps itself in the perfect crystal, by 1.02 eV, so no more than the rest of its depth binds it to the defect.", "With the Fermi level at the valence-band top, the formation energy is 3.12 eV at a charge of +1. By these runs that charge is never stable, and in a larger cell the defect may not keep it.", "O₂ is taken as no richer than at 1000 K and 1 bar, and all else is at 0 K. With the Fermi level less than 4.20 eV below the conduction-band bottom its energy is below zero, so it would form until it had pushed the Fermi level back.", "HSE06 often makes so wide a gap too narrow, by a few tenths of an eV or, in the widest, by over 2 eV, so levels may lie further from one edge or both than is given, and one just inside the true gap may be missed. The edges' error also passes into the formation energies of charged states, and of those with a shallow or localised carrier."]}, "run_times": {"this_property": ["Our DFT code, r²SCAN single point (20 atoms, 48 k-points): 7 s on 4 vCPUs (AMD EPYC).", "Our DFT code, HSE06 single point with band energies (20 atoms, 30 k-points, bands at 1 k-point): 32 s on 16 vCPUs (AMD EPYC).", "Our DFT code, r²SCAN single point with band energies (20 atoms, 96 k-points, bands at 4 k-points): 13 s on 4 vCPUs (AMD EPYC).", "Our DFT code, r²SCAN DFPT Γ-point phonons, permittivity and Born charges with their ground state (20 atoms, 48 k-points, further k-points of its own for the field's response): 26 s on 16 vCPUs (AMD EPYC).", "pydefect, finite-size charge corrections, 14 runs: 2 to 3 s each on 4 vCPUs (AMD EPYC), summing to 33 s.", "Its runs, timed or not, include those on the perfect crystal, and any on an element, but not those behind its hull of competing phases."]}}